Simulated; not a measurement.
{"formula": "K2Co(HPO3)2·2H2O", "space_group": "C2/m", "property": "orbital make-up of the electronic states", "method": {"name": "r²SCAN+U (U = 2.3 eV on Co), with Löwdin's projections of the states", "program": "our DFT code", "known_error": "In our tests on eleven compounds of Cr to Ni, VASP's U, which acts on other orbitals than our DFT code's, gave the d states 1 to 9 points more of the valence edge, in one made the lowest empty state another band's, and moved the d states' centre up by up to 0.4 eV and the anion's p down by up to 0.6 in the five where those were compared, while another choice of orbitals often changes a share by 10 to 60% of itself."}, "notes": ["Our DFT code projects the states on free atoms' orbitals, made orthogonal by Löwdin's method, and our own script averages over energy, so counts and shares are approximate.", "A shell's centre is the mean energy of the middle 80% of its filled states, over all its element's atoms, and its marks are the means around their 10% and 90% points. Its count includes its share of the bonds, so a formally empty shell has one too.", "What a shell has below the lowest energy that is counted, as in the 2s bands of N, O and F, is left out, so its count can be short.", "Energies are from the valence-band top, and states are counted down to −12 eV, or −17 for K 3p. A shell may have gaps between its marks, so its centre is a mean and needn't be a level. Weight in a distant band can pull a mark far out, and the centre too.", "The U lowers the filled states of the shell that it acts on and raises the empty ones, so these figures depend on its size.", "The shares of the highest filled and the lowest empty state are means over any states that are degenerate with them. Those within 0.3 eV can differ, since a flatter band nearby can outweigh that state.", "The rest of the states lies in shells that aren't named, such as most elements' outer s, or in no orbital, as between the atoms. Most metals' empty p shells aren't projected on, so their neighbours' counts and shares take in part of that weight.", "The remaining notes are on the crystal's structure and ground state.", "In our tests on oxides, the gap in r²SCAN with a U missed measured ones by 0.5 eV on average, and was about as often too wide as too narrow.", "r²SCAN+U can choose the wrong magnetic order, or give one to a crystal that really has none."], "caution": "The crystal's structure or ground state is in some doubt; see the notes after the results.", "values": {"filled_shells": {"K 3p": {"electrons_per_atom": 6.0, "centre_eV": -11.98, "lower_mark_eV": -12.1, "upper_mark_eV": -11.9}, "Co 3d": {"electrons_per_atom": 7.2, "centre_eV": -2.14, "lower_mark_eV": -5.2, "upper_mark_eV": -0.1}, "H 1s": {"electrons_per_atom": 0.6, "centre_eV": -6.06, "lower_mark_eV": -8.9, "upper_mark_eV": -1.6}, "P 3p": {"electrons_per_atom": 1.4, "centre_eV": -5.76, "lower_mark_eV": -8.1, "upper_mark_eV": -3.9}, "O 2p": {"electrons_per_atom": 5.1, "centre_eV": -3.56, "lower_mark_eV": -7.4, "upper_mark_eV": -1.3}}, "shares_within_0.3_eV_of_the_valence_band_top_percent": {"Co 3d": 75, "O 2p": 23, "the rest": 1}, "shares_within_0.3_eV_of_the_conduction_band_bottom_percent": {"Co 3d": 95, "O 2p": 3, "P 3p": 1, "the rest": 1}, "shares_of_the_highest_filled_state_percent": {"Co 3d": 56, "O 2p": 42, "H 1s": 1, "the rest": 1}, "shares_of_the_lowest_empty_state_percent": {"Co 3d": 95, "O 2p": 3, "P 3p": 1, "the rest": 1}}, "structure": {"cell": {"a": 12.585, "b": 5.318, "c": 7.32, "beta": 115.88}, "sites": [["K", "4i", 0.3373, 0, 0.2134], ["Co", "2a", 0, 0, 0], ["H", "4i", 0.2301, 0, 0.6134], ["H", "8j", 0.0316, 0.1485, 0.3513], ["P", "4i", 0.3505, 0, 0.757], ["O", "4i", 0.0151, 0, 0.7157], ["O", "4i", 0.4223, 0, 0.6343], ["O", "8j", 0.1349, 0.2636, 0.1159]], "relaxed_in": "r²SCAN+U (U = 2.3 eV on Co)", "starting_structure": "a measured one from the Crystallography Open Database"}, "ground_state": {"method": "r²SCAN+U", "program": "our DFT code", "energy_above_hull_meV_per_atom": 45, "magnetic_order": "antiferromagnetic"}, "notes_on_the_results": {"notes": ["The highest energy at which K 3p holds most of the states is −11.87 eV, and the next band begins 2.80 eV above that.", "The remaining notes are on the crystal's structure and ground state.", "The lowest calculated mixture of competing phases rests on the fitted energy of Co, with which that metal's compounds are usually off by 0.1 eV for each of its atoms, and seldom by over 0.3. Alloys and other metal-rich compounds of Co are left out in r²SCAN+U, and one of them might lower the mixture.", "The electrons with a U may settle in several states, and this is the lowest that a search found in this cell."]}, "run_times": {"this_property": ["Our DFT code, r²SCAN+U single point with density of states (38 atoms, 48 k-points, 504-point k-mesh for the density of states, spin-polarised): 2.2 min on 16 vCPUs (AMD EPYC)."]}}